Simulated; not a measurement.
{"formula": "Mg3CrTa3N8", "space_group": "R-3m", "property": "effective masses", "method": {"name": "r²SCAN without spin–orbit coupling or phonons, as the bare bands' conductivity masses, averaged over each edge's carriers at 300 K", "program": "The DFT code and BoltzTraP2 26.3.1", "known_error": "We have no test on magnets, whose masses depend strongly on the functional."}, "notes": ["A carrier's mass is the harmonic mean over directions.", "The distance to the next band is the least at one k-point, among the states within 0.1 eV of the edge.", "The masses are averaged over magnetic domains.", "The moments are held in their order, which a real crystal may have lost at 300 K. Another order, even of nearly the same energy, can halve or double a heavy mass.", "The remaining notes are on the crystal's structure and ground state.", "A non-collinear magnetic order, of which none was calculated, may be lower.", "r²SCAN can choose the wrong magnetic order, or give one to a crystal that really has none."], "caution": "Some of these results are doubtful; see the notes after them.", "values": {"electron_mass_mₑ": 0.52, "electron_masses_by_direction_mₑ": {"in the ab plane": 0.46, "along c": 0.73}, "electron_density_of_states_mass_mₑ": 0.94, "effective_density_of_conduction_states_at_300_K_per_cm3": 2.3e+19, "distance_to_the_next_conduction_band_of_its_spin_eV": 0.0, "hole_mass_mₑ": 1.6, "hole_masses_by_direction_mₑ": {"in the ab plane": 1.2, "along c": 4.8}, "hole_density_of_states_mass_mₑ": 1.6, "effective_density_of_valence_states_at_300_K_per_cm3": 5.2e+19, "distance_to_the_next_valence_band_of_its_spin_eV": 0.19}, "structure": {"cell": {"a": 6.093, "c": 15.155}, "sites": [["Mg", "9d", 0.5, 0, 0.5], ["Cr", "3a", 0, 0, 0], ["Ta", "9e", 0.5, 0, 0], ["N", "6c", 0, 0, 0.2538], ["N", "18h", 0.1659, 0.8341, 0.0735]], "relaxed_in": "r²SCAN", "starting_structure": "a calculated one from the Alexandria database"}, "ground_state": {"method": "r²SCAN", "program": "dft", "energy_above_hull_meV_per_atom": 83, "magnetic_order": "antiferromagnetic"}, "notes_on_the_results": {"notes": ["The gap of these bands, 0.33 eV, is well under HSE06's, 1.44, but HSE06 can overstate the gaps of such compounds, so either may be the nearer.", "The real crystal may be a metal, without these band edges.", "The magnetic cell is twice as large as the crystal's primitive cell. That folds the bands, so the next band can be the same one, brought from another wavevector.", "The remaining notes are on the crystal's structure and ground state.", "Without a U, the gap in r²SCAN of a compound with moments on an open d shell can be several times too narrow."]}, "run_times": {"this_property": ["r²SCAN single point with band energies, 6 runs (30 atoms, 256 k-points, spin-polarised): from 52 s (bands at 53 k-points) to 1.8 min (bands at 320 k-points) on 16 vCPUs (AMD EPYC), summing to 8.1 min.", "BoltzTraP2, band interpolation and Boltzmann transport (30 atoms, 14 bands, 804 irreducible k-points): 32 s on 4 vCPUs (AMD EPYC).", "Together these used 2.2 vCPU-hours."]}}